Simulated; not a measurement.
{"formula": "CmAsO4", "space_group": "I4_1/a", "property": "relaxed structure and formation energy", "method": {"name": "r²SCAN", "program": "dft", "known_error": "On compounds of Pa to Cm in our tests, with or without rVV10, it missed over 50 measured formation enthalpies by 0.07 to 0.08 eV per atom and 147 volumes by 2.2% on average."}, "notes": ["DFT took every step of the relaxation. No distortion of lower symmetry was looked for, except any that an order of spins or orbitals brings, so the crystal may be unstable against one.", "The values with spin–orbit coupling rest on a further run, with no atom moved and the spins started along c. All the others leave it out. With Pa to Cm we haven't tested the coupling's effect on the formation energy against measurement, and it can differ much between functionals and between programs.", "The hull is built from a list of measured and predicted phases of these elements, in the same method. Most of those were relaxed by a learned potential and then loosely by DFT, which in a few left the potential's cell as it was.", "In our tests the cohesive energies of Th to Cm missed by up to 1 eV per atom.", "The density takes Cm's mass number as 247.", "Nearly all the compounds of Cm from which the hull is built are copies of like elements' compounds, so a missing competing phase is likelier than usual.", "Curium has no stable isotope, so this crystal is radioactive.", "The gap in r²SCAN is typically 20 to 30% too narrow, by our tests.", "With spin–orbit coupling a gap in r²SCAN is usually too narrow, so it needn't be nearer the real one than the gap without.", "r²SCAN can choose the wrong magnetic order, or give one to a crystal that really has none."], "structure": {"origin_choice": 2, "cell": {"a": 5.104, "c": 11.563}, "sites": [["Cm", "4a", 0, 0.25, 0.125], ["As", "4b", 0, 0.25, 0.625], ["O", "16f", 0.1377, 0.0036, 0.7026]], "relaxed_in": "r²SCAN", "before_relaxation": {"source": "a guess, made by putting other elements into another crystal's structure, with its cell estimated from like compounds, by learned potentials and a fit to DFT's volumes", "space_group": "I4_1/a", "origin_choice": 2, "cell": {"a": 5.111, "c": 11.587}, "sites": [["Cm", "4a", 0, 0.25, 0.125], ["As", "4b", 0, 0.25, 0.625], ["O", "16f", 0.139, 0.0023, 0.7026]]}}, "values": {"formation_energy_eV_per_atom": -2.488, "energy_above_hull_meV_per_atom": 0, "cohesive_energy_eV_per_atom": 5.49, "band_gap_eV": 3.99, "gap_is_direct": false, "least_direct_gap_eV": 4.16, "density_g_per_cm3": 8.51, "volume_Å3_per_atom": 12.55, "magnetic_order": "antiferromagnetic", "kind_of_order_is_decided_in_this_method": true, "net_moment_μB_per_formula_unit": 0.0, "formation_energy_with_spin_orbit_eV_per_atom": -2.472, "band_gap_with_spin_orbit_eV": 3.38, "dimensions_of_bonding": 3, "is_polar": false, "nearest_neighbours_Å": {"As–O": 1.7, "Cm–O": 2.43}, "neighbours": {"Cm": "8 O (4 at 2.43 and 4 at 2.48 Å) [CmO₈ triangular dodecahedron]", "As": "4 O at 1.70 Å [AsO₄ tetrahedron, angles 106 to 116°]", "O": "1 As at 1.70 Å and 2 Cm at 2.43 and 2.48 Å"}, "shortest_distances_of_other_pairs_Å": {"Cm–Cm": 3.86}, "lowest_mixture_of_other_formulas": [{"formula": "CmAs3O9", "space_group": "C222_1", "share_of_atoms": 0.542, "formation_energy_eV_per_atom": -1.758, "structure_is_by_analogy": true}, {"formula": "Cm3AsO7", "space_group": "Pnma", "share_of_atoms": 0.458, "formation_energy_eV_per_atom": -2.899, "structure_is_by_analogy": true}], "energy_above_that_mixture_meV_per_atom": -207}, "notes_on_the_results": {"notes": ["Through its 8 O, Cm shares edges with 4 Cm, and corners with 8 As. Through its 4 O, As shares corners with 8 Cm.", "The formation energy is relative to antiferromagnetic distorted double hcp Cm, black As (not its usual form) and O₂ molecules.", "Another structure of this formula, one built by analogy with a form of NdAsO₄, in space group I4_1/amd, lies 6 meV per atom above the crystal.", "The relaxed crystal is itself among the listed phases, one built by analogy with a form of NdAsO₄.", "The band gap is indirect, from a point near k = (0.33, 0.11, 1) to Γ. The least direct gap lies at Γ. Here k is in the reciprocal axes of the conventional cell."]}, "run_times": {"relaxation_and_ground_state": ["r²SCAN single point, 7 runs (spin-polarised): from 6 s (12 atoms, 36 k-points, light settings) to 1.7 min (12 atoms, 256 k-points) on 4 vCPUs, summing to 3.5 min.", "r²SCAN single point, 3 runs (24 atoms, 32 k-points, spin-polarised, light settings): 7 to 16 s each on 16 vCPUs, summing to 32 s.", "r²SCAN relaxation (12 atoms, 75 k-points, spin-polarised, 6 steps): 26 s on 16 vCPUs (Intel Xeon).", "r²SCAN single point with band energies, 2 runs (12 atoms, 256 k-points, spin-polarised): 18 s (bands at 13 k-points) and 61 s (bands at 81 k-points) on 16 vCPUs (Intel Xeon).", "r²SCAN single point with band energies (12 atoms, 36 k-points, bands at 11 k-points, spin-polarised): 33 s on 4 vCPUs (Intel Xeon).", "r²SCAN+SOC single point with band energies (12 atoms, 36 k-points, bands at 11 k-points): 3.1 min on 4 vCPUs (Intel Xeon).", "r²SCAN+SOC single point with band energies (12 atoms, 36 k-points, with a search for the band edges over many further k-points): 81 s on 16 vCPUs (Intel Xeon).", "Together these used 87 vCPU-minutes."]}}